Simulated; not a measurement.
{"formula": "Sc8Cu2Ag", "space_group": "C2/m", "property": "plasma frequency and Fermi velocity", "method": {"name": "r²SCAN", "program": "The DFT code and BoltzTraP2 26.3.1", "known_error": "In our tests on 28 metals, its plasma frequencies missed the measured ones by 13% in the median and were mostly too high, most of all in the magnets Fe and FeSn, at 1.7 and 2.6 times the measured."}, "notes": ["BoltzTraP2 interpolated the bands from 749 irreducible k-points. The sums over the Fermi surface are at 300 K, without spin–orbit coupling. The plasma frequency is Drude's, unscreened. All electrons are taken to have one mean free path λ, which isn't calculated. Correlations that make electrons heavier are left out.", "These are the figures of the magnetic order that is given, and can change much with that order."], "caution": "The crystal's structure or ground state is in some doubt; see the notes after the results.", "structure": {"cell": {"a": 17.602, "b": 3.297, "c": 8.253, "beta": 102.67}, "sites": [["Sc", "4i", 0.1202, 0, 0.4795], ["Sc", "4i", 0.1941, 0, 0.8548], ["Sc", "4i", 0.3686, 0, 0.8488], ["Sc", "4i", 0.4667, 0, 0.2749], ["Cu", "4i", 0.2549, 0, 0.3745], ["Ag", "2a", 0, 0, 0]], "relaxed_in": "r²SCAN", "starting_structure": "a calculated one from the Alexandria database"}, "values": {"plasma_frequency_eV": 1.77, "rms_fermi_velocity_1e5_m_per_s": 2.06, "resistivity_times_mean_free_path_1e-16_ohm_m2": 37.1, "lowest_plasma_frequency_eV": 0.81, "highest_plasma_frequency_eV": 2.67, "resistivity_times_mean_free_path_along_best_axis_1e-16_ohm_m2": 19.0, "resistivity_times_mean_free_path_along_worst_axis_1e-16_ohm_m2": 115}, "ground_state": {"method": "r²SCAN", "program": "dft", "energy_above_hull_meV_per_atom": 96, "magnetic_order": "antiferromagnetic", "kind_of_order_is_decided_in_this_method": false}, "notes_on_the_results": {"notes": ["The plasma frequency is 2.67 eV along b, 1.26 at 3° from c and 0.81 at 3° from the normal to the bc plane, with a root mean square of 1.77. On their own k-mesh, these sums have 0.60 states per eV and atom at the Fermi level.", "The resistivity times λ is 19.0 × 10⁻¹⁶ Ω m² along b, 51.1 at 6° from the normal to the ab plane and 115 at 6° from a, with a harmonic mean of 37.1.", "The remaining notes are on the crystal's structure and ground state.", "The magnetic order is undecided, since the lowest states are too close to rank with confidence. DFT often gives a metal weak moments that the real one lacks, so this one's may not be real."]}, "run_times": {"this_property": ["r²SCAN single point with band energies, 6 runs (11 atoms, 400 k-points, spin-polarised): from 81 s (bands at 112 k-points) to 2.5 min (bands at 320 k-points) on 16 vCPUs (AMD EPYC), summing to 11 min.", "BoltzTraP2, band interpolation and Boltzmann transport, 3 runs (11 atoms, 20 bands): from 6 s (112 irreducible k-points) to 10 s (749 irreducible k-points) on 4 vCPUs (AMD EPYC), summing to 23 s.", "Together these used 3.1 vCPU-hours."]}}